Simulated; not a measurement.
{"subject": "a clean grain boundary", "material": "Re (hcp)", "boundary": "(11-22)[1-100] symmetric tilt boundary", "method": "Plane-wave PAW DFT in our DFT code, at 0 K, without vibrations or spin–orbit coupling. The cell is a periodic bicrystal of 44 atoms, with two equivalent boundaries about 13 Å apart. r²SCAN relaxed its atoms (to 0.01 eV/Å, from a shaken start in place of the program's test for saddles) and its third vector, with the other two held at r²SCAN's bulk lattice. The boundary's energy is the bicrystal's excess over the perfect crystal, on the same k-points in the plane. The work of separation is the energy to part one boundary into two faces in the same repeat, so it has no plastic work and no larger reconstruction. The faces are as the cut leaves them, and may keep part of the boundary. r²SCAN relaxed the faces on a coarser mesh, and their energy is on the bicrystal's. The values in PBEsol and RPBE are single points on r²SCAN's structures, scaled evenly to each method's own bulk volume. The bicrystal's mesh has 140 k-points, a Gaussian smearing of 0.15 eV is extrapolated to none, and the smooth cutoff's middle is 450 eV in r²SCAN, 450 eV in PBEsol and 450 eV in RPBE. The search for lower electronic states was on for these energies.", "search": "Potentials only proposed the structures. 1,969 trials, many with annealing, varied the grains' slide and the boundary's number of atoms, in repeats of up to 3 coincidence cells. Most ran on the learned potential NEP89, and the learned potential PET-MAD ranked the best. The first two searches, which were independent, ended on the same energy. r²SCAN relaxed 3 candidates, and this is the lowest that ended soundly, or the simplest within 0.003 J/m² plus 0.7% of it. The cut is the weakest that the potential found among 31 flat and wavy ones, with the two weakest compared in r²SCAN.", "lab_check": "This sort missed its lab check, of clean boundaries in metals. The median of three of our higher-energy boundaries stood for a polycrystal. The energies were measured hot, and ours are at 0 K. Works of separation are unchecked.", "our_tests": "These are of samples from all our crystals. Of 62 boundaries searched again, about three times as long and from other seeds, 4 fell by 3 to 5% in energy and no other by over 1%. In 30, grains 1.7 times as thick changed the energy by 1.3% on average (at most 6.5%), and the excess volume by 0.03 Å (10% of its mean). Relaxing 13 again, with no symmetry and the program's own tolerances and test for saddles, left 12 within 0.5%, while one grain of the other transformed. On six, VASP's r²SCAN was within 3% of our DFT code's in the work of separation, and in the energy within 4%, or 0.003 J/m² for a twin of 0.02.", "geometry": {"relation": "The upper grain is the lower one turned by 180° about the boundary's normal.", "disorientation_deg": 64, "lower_grain's_directions": {"x": "[1-100]", "y": "[11-2-3]"}, "r²SCAN_lattice_constants_A": [2.758, 2.758, 4.462], "in_series": ["symmetric tilt about [1-100], at 116° (the tilt angle, which is 0° on (0001))", "twins by 180° about the boundary's normal"]}, "boundary_energy_J_m2": {"r²SCAN": 0.581, "PBEsol": 0.634, "RPBE": 0.56}, "work_of_separation_J_m2": {"r²SCAN": 6.84, "PBEsol": 7.23, "RPBE": 6.04}, "agreement": "The methods agree on the sign of the boundary's energy, and span 13% of r²SCAN's value. The methods agree on the sign of the work of separation, and span 17% of r²SCAN's value.", "r²SCAN_plain_faces": {"about": "r²SCAN relaxed the perfect crystal's slab, 14 Å thick or more and in its smallest repeat, at the flat cut on this plane that the potential found weakest. Where the grains' planes differ, it's the mean of their two slabs. The work to those faces is the work of that cleaving less the boundary's energy.", "work_of_cleaving_the_perfect_crystal_J_m2": 7.42, "work_of_separation_to_those_faces_J_m2": 6.84}, "r²SCAN_form": {"about": "A bond joins atoms within 3.32 Å. An atom is disturbed if its nearest shells, of twelve or more atoms, lie, as a root mean square, over a tenth of the shortest bond from their places in either grain. A hole's radius is the distance from its middle to the nearest nucleus. Counts are for one boundary.", "excess_volume_A3_per_A2": 0.09, "repeat_in_coincidence_cells": 1, "repeat's_area_A2": 25.1, "the_boundary's_plane_is": "a mirror", "disturbed_atoms_per_nm2": 23.9, "net_bonds_missing_per_nm2": 8.0, "bonds_cut_in_separation_per_nm2": 83.8, "shortest_distances_A": {"bicrystal": {"Re–Re": 2.57}, "bulk": {"Re–Re": 2.74}}, "roomiest_hole's_radius_A": {"bicrystal": 2.06, "bulk": 1.94}}, "r²SCAN_sites": {"about": "The 2 most disturbed of the boundary's unlike sites, and then the bulk's.", "columns": ["element", "height_over_the_boundary_A", "in_each_repeat", "bonds", "shortest_bond_A", "mean_bond_A", "voronoi_volume_A3", "bader_charge_e"], "rows": [["Re", 0.0, 2, 12, 2.74, 2.78, 15.4, 0.03], ["Re", 1.29, 4, 11, 2.57, 2.72, 14.9, 0.01], ["Re", "bulk", null, 12, 2.74, 2.75, 14.7, 0.0]]}, "r²SCAN_structure": {"about": "The relaxed bicrystal, in Cartesian Å. One boundary lies at z = 12.99, and the other at about 0.", "cell": [[4.777, 0.0, 0.0], [0.0, 5.246, 0.0], [0.0, 0.0, 25.982]], "atoms": ["Re 0.73 2.58 0.00", "Re 1.66 5.21 0.00", "Re 3.99 0.62 1.29", "Re 3.18 3.24 1.29", "Re 0.80 4.04 2.35", "Re 1.58 1.42 2.35", "Re 3.16 4.75 3.57", "Re 4.00 2.13 3.57", "Re 1.60 2.83 4.74", "Re 0.79 0.20 4.74", "Re 3.98 3.55 5.92", "Re 3.19 0.92 5.92", "Re 0.80 1.70 7.07", "Re 1.59 4.32 7.07", "Re 3.99 5.04 8.25", "Re 3.18 2.42 8.25", "Re 0.78 3.11 9.42", "Re 1.61 0.49 9.42", "Re 3.97 1.20 10.64", "Re 3.19 3.83 10.64", "Re 0.79 4.63 11.70", "Re 1.60 2.01 11.70", "Re 4.05 2.66 12.99", "Re 3.11 0.04 12.99", "Re 0.79 4.63 14.28", "Re 1.60 2.01 14.28", "Re 3.97 1.20 15.34", "Re 3.19 3.83 15.34", "Re 1.61 0.49 16.57", "Re 0.78 3.11 16.57", "Re 3.18 2.42 17.73", "Re 3.99 5.04 17.73", "Re 0.80 1.70 18.91", "Re 1.59 4.32 18.91", "Re 3.98 3.55 20.06", "Re 3.19 0.92 20.06", "Re 0.79 0.20 21.25", "Re 1.60 2.83 21.25", "Re 4.00 2.13 22.41", "Re 3.16 4.75 22.41", "Re 0.80 4.04 23.64", "Re 1.58 1.42 23.64", "Re 3.99 0.62 24.70", "Re 3.18 3.24 24.70"]}, "run_times": ["search for the boundary's low forms, on the learned potential NEP89 (in LAMMPS) and the learned potential PET-MAD, 2 runs: 269 to 294 s each on 16 vCPUs (AMD EPYC, Intel Xeon).", "r²SCAN relaxation of the bulk, in our DFT code (2 atoms): 26 s on 16 vCPUs (AMD EPYC).", "r²SCAN relaxation of one form of the boundary, with single points of it and of the perfect crystal, in our DFT code, 3 runs (44 to 48 atoms): 116 to 165 s each on 16 vCPUs (AMD EPYC).", "r²SCAN single points of the bicrystal and the perfect crystal, in our DFT code (44 atoms): 768 s on 16 vCPUs (Intel Xeon 6975P-C).", "search for the weakest cut, on the learned potential PET-MAD (44 atoms): 45 s on 16 vCPUs (Intel Xeon).", "r²SCAN relaxation and single point of the cleaved cell, in our DFT code, 3 runs (24 to 44 atoms): 155 to 984 s each on 16 vCPUs (AMD EPYC, Intel Xeon, Intel Xeon 6975P-C).", "PBEsol relaxation of the bulk, in our DFT code (2 atoms): 17 s on 16 vCPUs (AMD EPYC).", "PBEsol single points of the bicrystal and the perfect crystal, in our DFT code (44 atoms): 239 s on 16 vCPUs (Intel Xeon 6975P-C).", "PBEsol single point of the cleaved cell, in our DFT code (44 atoms): 327 s on 16 vCPUs (Intel Xeon).", "RPBE relaxation of the bulk, in our DFT code (2 atoms): 18 s on 16 vCPUs (AMD EPYC).", "RPBE single points of the bicrystal and the perfect crystal, in our DFT code (44 atoms): 300 s on 16 vCPUs (Intel Xeon 6975P-C).", "RPBE single point of the cleaved cell, in our DFT code (44 atoms): 341 s on 16 vCPUs (Intel Xeon 6975P-C).", "search for the perfect crystal's weakest flat cut, on the learned potential PET-MAD (24 atoms): 33 s on 8 vCPUs (AMD EPYC)."]}